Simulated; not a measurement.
{"formula": "RbLiBr2", "space_group": "Cmcm", "property": "electronic permittivity and Born charges", "method": {"name": "HSE06 perturbation theory, with the ions held, on the structure from r²SCAN+rVV10", "program": "dft", "known_error": "In our tests of HSE06 on 19 crystals without moments, the electronic permittivity was typically 2% from the measured one, and at worst 35% too low."}, "notes": ["The indices and the reflectance, at normal incidence, hold well below the gap and above the vibrations, and the polarisability is by Clausius and Mossotti's relation. A single permittivity is a mean over directions, and the single index and the reflectance follow from the mean electronic permittivity. The principal indices are listed lowest first, and the birefringence is their spread.", "Tensors have x along a and y in the plane of a and b, and a Born tensor is that of the atom at its site's listed position, with a row for each direction of the field. An element's sites are numbered in the structure's order.", "The structure's stability wasn't tested in HSE06.", "The remaining notes are on the crystal's structure and ground state.", "The gap of a halide in r²SCAN+rVV10 is typically 25 to 35% too narrow, by our tests."], "caution": "Some of these results are doubtful; see the notes after them.", "structure": {"cell": {"a": 4.334, "b": 15.041, "c": 7.524}, "sites": [["Rb", "4c", 0, 0.3733, 0.25], ["Li", "4c", 0, 0.1083, 0.25], ["Br", "4a", 0, 0, 0], ["Br", "4c", 0, 0.6962, 0.25]], "relaxed_in": "r²SCAN+rVV10", "starting_structure": "a measured one from the Crystallography Open Database"}, "values": {"electronic_permittivity": 2.62, "refractive_index": 1.62, "principal_refractive_indices": [1.616, 1.62, 1.62], "birefringence": 0.004, "reflectance_below_the_gap": 0.056, "electronic_polarisability_Å3_per_formula_unit": 10.3, "electronic_permittivity_tensor": [[2.62, 0, 0], [0, 2.63, 0], [0, 0, 2.61]], "born_charges_e": [{"site": "Rb", "mean": 1.21, "tensor": [[1.18, 0, 0], [0, 1.24, 0], [0, 0, 1.2]]}, {"site": "Li", "mean": 1.03, "tensor": [[1.08, 0, 0], [0, 1.03, 0], [0, 0, 0.98]]}, {"site": "Br1", "mean": -1.11, "tensor": [[-0.91, 0, 0], [0, -1.13, -0.13], [0, -0.17, -1.28]]}, {"site": "Br2", "mean": -1.13, "tensor": [[-1.35, 0, 0], [0, -1.14, 0], [0, 0, -0.9]]}]}, "ground_state": {"method": "r²SCAN+rVV10", "program": "dft", "energy_above_hull_meV_per_atom": 1, "magnetic_order": "none"}, "notes_on_the_results": {"notes": ["Those differ slightly, which adds to the error of any difference between the runs, and can by itself fail a check.", "The field's k-mesh was a little too coarse. So HSE06's response is corrected by two thirds of the change that r²SCAN shows from that mesh to a converged one, since HSE06's electronic permittivity changed by about that share in our tests. Uncorrected, the mean electronic permittivity is 2.61."]}, "run_times": {"this_property": ["HSE06 single point (8 atoms, 12 k-points): 6 s on 16 vCPUs (AMD EPYC).", "HSE06 DFPT permittivity and Born charges with their ground state (8 atoms, 12 k-points): 4.2 min on 16 vCPUs (AMD EPYC).", "r²SCAN DFPT permittivity and Born charges with their ground state (8 atoms, 12 k-points): 36 s on 4 vCPUs (AMD EPYC).", "r²SCAN DFPT permittivity and Born charges with their ground state (8 atoms, 48 k-points, further k-points of its own for the field's response): 10 s on 16 vCPUs (AMD EPYC).", "Together these used 75 vCPU-minutes."]}}